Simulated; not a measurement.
{"material": "amorphous Al₂O₃", "defect": "Tl in place of Al", "method": "These results are calculated by density functional theory, in the hybrid HSE06 unless a key names another functional. The film is modelled by 6 periodic cells, with no surface, which were chosen from 8 for a low energy and a wide gap. First the learned potential PET-MAD-S 1.6 quenched them from the melt at about 60 K/ps, with springs to keep hot anions from pairing. r²SCAN then aged each by keeping whichever of over 100 local disturbances lowered it, and r²SCAN+rVV10 relaxed it to zero stress. Plain r²SCAN then relaxed its atoms once more. Each site is a random Al atom of a cell. The film only relaxes about the defect, and isn't melted or annealed with it, so an impurity that was there during growth may be bonded otherwise. Our plane-wave PAW DFT code relaxed each charge at fixed volume and spin, first in r²SCAN (500 eV) from distorted starts and from the neighbouring charges' structures, and then in HSE06 (450 eV) from the best of those, at the k-point (¼, ¼, ¼), with Γ too for the band edges. Spin–orbit coupling and zero-point motion are left out. Charged cells have Kumagai and Oba's correction, and vertical levels that of Gake et al., both in our own code, with the film's dielectric constants from perturbation theory in r²SCAN, at Γ in one to three of its cells.", "known_error": "In our tests, mostly on vacancies, H and main-group guests in oxides and nitrides, a site's thermodynamic level in HSE06 moved by 0.05 eV in VASP at the same structures (root mean square), by 0.2 in a cell four times as large, and by 0.2 with 60% more starts, which moved a mean of six sites by 0.1. Most hardly moved, and a few by 1 eV or more. Those starts moved HSE06's vertical levels by 0.4 eV, and formation energies in both HSE06 and r²SCAN by 0.2, apart from two sites in Si₃N₄. Where we compared them, HSE06's gaps of such cells lay from about 1.5 eV under measured ones (SiO₂ and AlN) to about 1 over (Nb₂O₅), so whether a level near an edge is in a real film's gap isn't settled.", "check_against_measurements": "In HSE06, eleven vertical levels in amorphous oxides were 0.9 eV from measured absorption, photoemission and detrapping energies (root mean square), which misses our bar of 0.6, though an absorption also has the attraction that these leave out. The error in a change was 1.2 eV, against 2.1 for predicting none. HSE06's thermodynamic levels in two silicate glasses failed against redox potentials in melts: under 80% of pairs were in order, and changes were worse than predicting none. A melt compensates each charge and these cells don't, and the errors follow the defect's charge, by about 1 eV for each unit.", "definitions": "A level is the Fermi level at which two relaxed charges are equal in energy, whatever barrier lies between them. A vertical level keeps the atoms of its first charge, and has no attraction between electron and hole. Each method's edges are its own highest filled and lowest empty levels of the same cell with nothing added. They can be tail states, and they and the film's own traps can lie on the miscoordinated atoms that a fast quench leaves. U is the level at which a charge gains an electron less that at which it loses one. It is given only at sites where every carrier is on or beside the defect, and the spin on the Tl changes in both steps with no bond between anions made or broken, so its mean needn't be the difference of the mean levels. A carrier counts as spread if under about half of it lies in a sphere of 15 atoms' volume. So small a cell can't hold a shallow, hydrogen-like state. A state with no unpaired electron is spin-restricted. Each method has its own state of each charge, which is the lowest that it found, except that one with a spread carrier has to be 0.7 eV lower to count, and one with a carrier trapped elsewhere 0.5 eV. Charges that weren't tried can be lower, as the film itself can trap further carriers. A bond is any contact within 0.45 Å of the covalent radii's sum that no third atom bridges at over 80°. Formation energies have the Fermi level at the method's own valence edge, and exchange atoms with hcp Tl and fcc Al. They leave out what the glass itself gained, where undoing the defect shows a gain. If the Tl held all the change, its formal valence would be the charge plus 3. An atom's spin or share is that in its Voronoi cell.", "charges_tried": ["+1", "0", "−1", "−2"], "site": "1 of 6", "place_angstrom": [2.69, 4.0, 5.0], "bonds_of_the_Al_that_was_there_in_r2scan": "O at 1.80, O at 1.82, O at 1.88, O at 1.92, O at 2.12, O at 2.14 Å", "the_host_cells_atoms_by_number_of_bonds_in_r2scan": {"Al": {"4": 16, "5": 25, "6": 3}, "O": {"3": 57, "4": 9}}, "structure_before_relaxing_made_from_the_r2scan_host": {"lattice_angstrom": [[10.449, 0.259, -0.019], [0.262, 10.756, 0.165], [-0.018, 0.166, 10.526]], "positions_angstrom": {"Al1": [6.58, 10.98, 6.12], "Al2": [1.52, 3.31, 2.31], "Al3": [10.37, 10.93, 10.51], "Al4": [8.77, 9.14, 6.63], "Al5": [0.96, 8.06, 4.69], "Al6": [7.98, 6.15, 5.68], "Al7": [7.41, 5.79, 0.95], "Al8": [1.61, 1.05, 4.25], "Al9": [8.69, 9.91, 3.99], "Al10": [6.87, 8.11, 9.58], "Al11": [3.22, 6.97, 6.41], "Al12": [0.59, 3.12, 9.96], "Al13": [7.49, 10.69, 8.89], "Al14": [1.97, 8.17, 0.34], "Al15": [7.81, 3.78, 6.49], "Al16": [9.69, 1.61, 2.25], "Al17": [3.84, 7.44, 8.91], "Al18": [6.01, 8.2, 6.85], "Al19": [8.77, 5.45, 8.91], "Al20": [4.64, 2.1, 4.0], "Al21": [2.36, 0.94, 8.54], "Al22": [9.95, 7.95, 9.27], "Al23": [9.3, 7.01, 3.03], "Al24": [0.28, 5.63, 0.72], "Al25": [6.92, 1.86, 1.5], "Al26": [3.53, 3.02, 10.41], "Al27": [8.29, 2.46, 8.82], "Al28": [2.07, 0.73, 1.0], "Al29": [0.48, 2.52, 6.94], "Al30": [1.43, 8.69, 7.69], "Al31": [2.34, 6.33, 3.1], "Al32": [4.79, 7.46, 1.51], "Al33": [3.37, 9.71, 3.6], "Al34": [5.03, 2.28, 7.23], "Al35": [3.55, 10.23, 6.75], "Al36": [7.92, 4.07, 3.42], "Al37": [4.94, 5.2, 5.42], "Al38": [5.03, 4.35, 2.28], "Al39": [3.0, 4.25, 7.91], "Al40": [9.11, 1.53, 5.36], "Al41": [6.05, 3.78, 9.64], "Al42": [5.94, 10.16, 3.1], "Al43": [8.3, 9.64, 1.15], "O44": [1.94, 4.58, 3.37], "O45": [7.37, 9.26, 7.85], "O46": [2.87, 2.28, 4.47], "O47": [5.61, 1.81, 5.51], "O48": [8.24, 3.07, 4.85], "O49": [7.26, 5.09, 9.97], "O50": [0.45, 1.38, 5.6], "O51": [5.01, 6.96, 5.99], "O52": [10.07, 8.86, 7.75], "O53": [2.48, 8.13, 3.67], "O54": [6.75, 4.95, 2.36], "O55": [8.8, 0.74, 9.12], "O56": [8.7, 5.3, 7.07], "O57": [3.09, 5.77, 5.11], "O58": [8.58, 5.74, 4.06], "O59": [0.42, 1.44, 0.49], "O60": [3.13, 1.2, 10.1], "O61": [4.38, 0.35, 3.52], "O62": [6.9, 3.4, 7.97], "O63": [2.2, 10.81, 2.81], "O64": [1.96, 10.34, 7.85], "O65": [0.55, 2.14, 3.14], "O66": [9.4, 3.76, 9.33], "O67": [7.03, 10.84, 1.94], "O68": [7.63, 7.79, 6.01], "O69": [8.44, 10.92, 6.26], "O70": [6.68, 4.94, 5.61], "O71": [0.93, 1.95, 8.52], "O72": [2.21, 3.86, 9.5], "O73": [0.57, 3.97, 1.0], "O74": [9.1, 6.2, 1.45], "O75": [1.55, 7.63, 6.25], "O76": [3.39, 8.48, 7.52], "O77": [3.28, 6.01, 8.01], "O78": [5.64, 2.51, 2.51], "O79": [9.16, 0.23, 1.28], "O80": [1.66, 3.81, 6.61], "O81": [7.11, 9.7, 10.31], "O82": [8.29, 7.22, 9.16], "O83": [4.59, 4.06, 4.02], "O84": [6.38, 7.2, 0.72], "O85": [4.09, 6.06, 2.31], "O86": [1.51, 6.75, 1.33], "O87": [4.86, 3.98, 0.5], "O88": [5.26, 9.76, 6.36], "O89": [4.51, 3.19, 8.81], "O90": [9.11, 2.58, 7.05], "O91": [0.46, 6.75, 3.66], "O92": [5.56, 7.6, 8.55], "O93": [9.7, 9.16, 10.57], "O94": [8.35, 2.8, 2.16], "O95": [4.81, 8.87, 2.59], "O96": [3.57, 1.15, 7.28], "O97": [8.56, 8.64, 2.68], "O98": [4.19, 3.9, 6.51], "O99": [6.98, 2.36, 10.28], "O100": [3.71, 7.99, 10.61], "O101": [1.62, 10.07, 10.91], "O102": [6.21, 0.95, 7.76], "O103": [2.65, 10.26, 5.2], "O104": [9.19, 0.72, 3.74], "O105": [2.79, 2.45, 1.48], "O106": [7.01, 10.05, 4.48], "O107": [9.82, 9.03, 5.05], "O108": [10.35, 6.18, 9.54], "O109": [1.44, 7.9, 9.27], "Tl110": [2.69, 4.0, 5.0]}}, "gap_in_hse06_ev": 5.67, "gap_in_r2scan_ev": 4.57, "levels": [{"charges": "+1/0", "above_valence_edge_in_hse06_ev": 0.32, "below_conduction_edge_in_hse06_ev": 5.35, "above_valence_edge_in_r2scan_ev": -0.01, "notes_on_hse06": ["Here the spin changes on the atoms beside the Tl, and hardly on the Tl itself."]}, {"charges": "0/−1", "above_valence_edge_in_hse06_ev": 3.89, "below_conduction_edge_in_hse06_ev": 1.78, "above_valence_edge_in_r2scan_ev": 2.89}, {"charges": "−1/−2", "above_valence_edge_in_hse06_ev": 2.61, "below_conduction_edge_in_hse06_ev": 3.07, "above_valence_edge_in_r2scan_ev": 1.75}, {"charges": "0/−2", "above_valence_edge_in_hse06_ev": 3.25, "below_conduction_edge_in_hse06_ev": 2.42, "above_valence_edge_in_r2scan_ev": 2.32}], "vertical_levels": [{"from_charge": "+1", "to_charge": "0", "above_valence_edge_in_hse06_ev": 1.9, "below_conduction_edge_in_hse06_ev": 3.77}, {"from_charge": "0", "to_charge": "−1", "above_valence_edge_in_hse06_ev": 5.66, "below_conduction_edge_in_hse06_ev": 0.01}, {"from_charge": "−1", "to_charge": "0", "above_valence_edge_in_hse06_ev": 1.95, "below_conduction_edge_in_hse06_ev": 3.72}, {"from_charge": "−1", "to_charge": "−2", "above_valence_edge_in_hse06_ev": 5.13, "below_conduction_edge_in_hse06_ev": 0.54}, {"from_charge": "−2", "to_charge": "−1", "above_valence_edge_in_hse06_ev": 1.36, "below_conduction_edge_in_hse06_ev": 4.32}], "u_by_charge_in_hse06_ev": {"−1": -1.29}, "states_in_hse06": [{"charge": "+1", "unpaired_electrons": 1, "carriers": "on or beside the defect", "lowest_of_the_charges_tried_at_fermi_levels": "below 0.32 eV", "formation_energy_in_r2scan_ev": 6.9, "correction_included_in_hse06_ev": 0.4, "bonds_of_the_added_Tl": "O at 2.08, O at 2.08, O at 2.10, O at 2.29, O at 2.44 Å", "atoms_with_most_spin": [{"atom": "O57", "spin": 0.45, "from_the_added_atom_angstrom": 2.3, "bonds": "Al at 1.78, Al at 1.95, Tl at 2.29 Å"}, {"atom": "O51", "spin": 0.43, "from_the_added_atom_angstrom": 4.1, "bonds": "Al at 1.86, Al at 1.91, Al at 1.95 Å"}], "other_minima": [{"uncorrected_energy_over_this_in_hse06_ev": -0.41, "unpaired_electrons": 1, "carriers": "some trapped elsewhere in the film"}, {"uncorrected_energy_over_this_in_hse06_ev": 0.12, "unpaired_electrons": 1}], "unpaired_electrons_tried_in_either_method": [1], "starts": {"HSE06": 3, "r²SCAN": 9}, "largest_force_ev_per_angstrom": 0.029, "relaxed_positions_of_atoms_that_moved_over_0.15_angstrom": {"Al29": [0.38, 2.42, 7.15], "Al31": [2.34, 6.46, 2.9], "Al37": [4.93, 5.04, 5.43], "Al39": [3.04, 4.24, 8.08], "O44": [1.95, 4.72, 3.17], "O46": [2.9, 2.12, 4.42], "O57": [3.29, 6.0, 5.02], "O71": [0.9, 1.82, 8.69], "O80": [1.49, 3.83, 7.04], "Tl110": [2.23, 3.97, 5.1]}}, {"charge": "0", "unpaired_electrons": 0, "lowest_of_the_charges_tried_at_fermi_levels": "above 0.32 eV and below 3.25 eV", "formation_energy_in_r2scan_ev": 6.9, "bonds_of_the_added_Tl": "O at 2.09, O at 2.10, O at 2.13, O at 2.14, O at 2.52 Å", "unpaired_electrons_tried_in_either_method": [0], "starts": {"HSE06": 2, "r²SCAN": 8}, "largest_force_ev_per_angstrom": 0.024, "relaxed_positions_of_atoms_that_moved_over_0.15_angstrom": {"Al29": [0.36, 2.41, 7.14], "O44": [1.91, 4.7, 3.06], "O57": [3.11, 5.92, 4.99], "O71": [0.88, 1.8, 8.67], "O80": [1.46, 3.81, 7.04], "Tl110": [2.17, 4.01, 5.08]}}, {"charge": "−1", "unpaired_electrons": 1, "carriers": "on or beside the defect", "formation_energy_in_r2scan_ev": 9.79, "correction_included_in_hse06_ev": 0.02, "bonds_of_the_added_Tl": "O at 2.22, O at 2.26, O at 2.27, O at 2.43 Å", "atoms_with_most_spin": [{"atom": "Tl110", "spin": 0.45}, {"atom": "O80", "spin": 0.2, "from_the_added_atom_angstrom": 2.2, "bonds": "Al at 1.75, Al at 1.83, Tl at 2.22 Å"}, {"atom": "O44", "spin": 0.13, "from_the_added_atom_angstrom": 2.3, "bonds": "Al at 1.68, Al at 1.74, Tl at 2.27 Å"}], "other_minima": [{"uncorrected_energy_over_this_in_hse06_ev": 0.05, "unpaired_electrons": 1}], "unpaired_electrons_tried_in_either_method": [1], "starts": {"HSE06": 2, "r²SCAN": 16}, "largest_force_ev_per_angstrom": 0.039, "relaxed_positions_of_atoms_that_moved_over_0.15_angstrom": {"Al29": [0.4, 2.36, 7.15], "Al31": [2.52, 6.42, 3.04], "Al37": [4.82, 5.07, 5.42], "O44": [2.06, 4.75, 2.87], "O57": [3.08, 5.86, 4.97], "O71": [0.88, 1.73, 8.7], "O72": [2.26, 3.76, 9.6], "O80": [1.48, 3.74, 7.16], "O83": [4.77, 4.08, 3.96], "O85": [4.23, 6.17, 2.27], "O98": [4.22, 3.9, 6.66], "Tl110": [1.47, 4.27, 5.01]}}, {"charge": "−2", "unpaired_electrons": 0, "carriers": "on or beside the defect", "lowest_of_the_charges_tried_at_fermi_levels": "above 3.25 eV", "formation_energy_in_r2scan_ev": 11.54, "correction_included_in_hse06_ev": 0.22, "bonds_of_the_added_Tl": "O at 2.33, Al at 2.94 Å", "unpaired_electrons_tried_in_either_method": [0, 2], "starts": {"HSE06": 1, "r²SCAN": 26}, "largest_force_ev_per_angstrom": 0.021, "relaxed_positions_of_atoms_that_moved_over_0.15_angstrom": {"Al2": [1.9, 3.25, 2.49], "Al10": [6.94, 8.15, 9.45], "Al12": [0.68, 3.12, 10.11], "Al24": [0.38, 5.61, 0.84], "Al26": [3.64, 2.89, 10.45], "Al29": [0.42, 2.43, 7.16], "Al31": [2.69, 6.43, 3.06], "Al32": [4.94, 7.86, 1.38], "Al36": [7.73, 4.07, 3.48], "Al37": [4.8, 5.0, 5.41], "Al38": [4.75, 4.72, 2.28], "Al42": [5.85, 10.66, 3.07], "O44": [2.84, 4.73, 2.51], "O46": [2.78, 2.45, 4.12], "O57": [3.09, 5.8, 4.89], "O60": [3.19, 1.04, 10.09], "O61": [4.24, 0.3, 3.94], "O62": [7.0, 3.43, 8.11], "O67": [7.17, 10.73, 1.91], "O70": [6.6, 4.91, 5.76], "O71": [0.91, 1.79, 8.7], "O72": [2.33, 3.77, 9.58], "O73": [0.72, 3.96, 1.14], "O78": [5.62, 1.81, 2.62], "O80": [1.37, 3.88, 7.12], "O83": [4.99, 3.99, 3.92], "O84": [6.48, 7.31, 0.65], "O85": [4.41, 6.53, 2.36], "O87": [4.9, 3.91, 0.63], "O89": [4.69, 3.0, 8.98], "O95": [4.75, 9.31, 2.37], "O98": [4.18, 3.89, 6.72], "O100": [3.76, 8.09, 10.5], "O103": [2.45, 10.25, 5.22], "O105": [2.85, 2.25, 1.43], "O106": [6.97, 10.24, 4.43], "Tl110": [0.85, 4.5, 4.94]}}]}